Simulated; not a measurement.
{"formula": "KCo(CO3)(PO4)", "space_group": "P-1", "property": "Bader charges", "method": {"name": "r²SCAN+U (U = 2.3 eV on Co), with Bader's analysis of the density", "program": "our DFT code", "known_error": "In our tests on over 100 crystals, our DFT code's and VASP's mean charges of an element differed by 0.01 e in the median, and by about 0.3 e at most, in perchlorates, where our DFT code's match a calculation with all the electrons."}, "notes": ["Sites are numbered by element in the order of the structure's list, and are given only where an element's atoms differ by 0.05 e or more.", "A Bader charge is not an oxidation state: in a salt it's usually smaller, and in an alloy it also counts how the atoms share the space.", "Our own script averages the atoms' charges, and gives any maximum of the density on a bond between two like atoms of a non-metal or metalloid to those atoms.", "The remaining notes are on the crystal's structure and ground state.", "In our tests on oxides, the gap in r²SCAN with a U missed measured ones by 0.5 eV on average, and was about as often too wide as too narrow.", "r²SCAN+U can choose the wrong magnetic order, or give one to a crystal that really has none.", "With a U, an order of the d orbitals can distort a crystal far more than it really does."], "caution": "The crystal's structure or ground state is in some doubt; see the notes after the results.", "structure": {"cell": {"a": 4.833, "b": 5.934, "c": 9.511, "alpha": 86.27, "beta": 80.69, "gamma": 86.59}, "sites": [["K", "2i", 0.1108, 0.2762, 0.3238], ["Co", "2i", 0.2695, 0.256, 0.8464], ["C", "2i", 0.4651, 0.2388, 0.6073], ["P", "2i", 0.3057, 0.7425, 0.9398], ["O", "2i", 0.1051, 0.6754, 0.0743], ["O", "2i", 0.1986, 0.2835, 0.654], ["O", "2i", 0.1996, 0.9498, 0.8537], ["O", "2i", 0.3362, 0.5605, 0.8258], ["O", "2i", 0.3997, 0.226, 0.0261], ["O", "2i", 0.4027, 0.805, 0.2824], ["O", "2i", 0.4245, 0.7617, 0.5177]], "relaxed_in": "r²SCAN+U (U = 2.3 eV on Co)", "starting_structure": "a calculated one from the Materials Project"}, "values": {"mean_charges_e": {"K": 0.91, "Co": 1.76, "C": 2.36, "P": 3.87, "O": -1.27}, "charges_of_unlike_sites_e": {"O1": -1.4, "O2": -1.08, "O3": -1.36, "O4": -1.34, "O5": -1.41, "O6": -1.04, "O7": -1.26}, "mean_basin_volumes_Å3": {"K": 20.4, "Co": 6.8, "C": 3.1, "P": 2.8, "O": 14.3}}, "ground_state": {"method": "r²SCAN+U", "program": "our DFT code", "energy_above_hull_meV_per_atom": 55, "magnetic_order": "ferromagnetic", "kind_of_order_is_decided_in_this_method": false}, "notes_on_the_results": {"notes": ["The remaining notes are on the crystal's structure and ground state.", "The crystal's relaxation began in space group P2_1 with 22 atoms in the primitive cell, and didn't keep that symmetry.", "The magnetic order is undecided, since the lowest states are too close to rank with confidence.", "The gap depends on the order: in r²SCAN+U and on the same k-points, another state, with opposed spins and no net moment, has a gap that is 0.36 eV wider."]}, "run_times": {"this_property": ["Our DFT code, r²SCAN+U single point with Bader charges (44 atoms, 72 k-points, spin-polarised): 3.9 min on 16 vCPUs (Intel Xeon)."]}}